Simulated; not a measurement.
{"formula": "La3Ni2O6", "space_group": "I4/mmm", "property": "band gap and magnetic moments under pressure", "method": {"name": "r²SCAN+U (U = 2.4 eV on Ni), from cells of slightly less and more volume with the shape and atoms relaxed, at 0 K", "program": "dft", "known_error": "In our tests of r²SCAN on nine mostly stiff crystals without moments, the gap's dE/d ln V was on average 1.0 eV from the measured one and its dE/dP 7 meV per GPa, though a soft crystal's error per GPa can be many times that, and those tests say nothing of a magnet's slopes."}, "notes": ["The remaining notes are on the crystal's structure and ground state.", "In our tests on oxides, the gap in r²SCAN with a U missed measured ones by 0.5 eV on average, and was about as often too wide as too narrow.", "r²SCAN+U can choose the wrong magnetic order, or give one to a crystal that really has none."], "caution": "The crystal's structure or ground state is in some doubt; see the notes after the results.", "values": {"gap_slope_with_pressure_meV_per_GPa": -11.1, "gap_slope_with_log_volume_eV": 1.54, "least_direct_gap_slope_with_log_volume_eV": 1.43, "log_moment_slope_with_log_volume": 0.19, "hydrostatic_bulk_modulus_GPa": 138}, "structure": {"cell": {"a": 4.036, "c": 18.999}, "sites": [["La", "2a", 0, 0, 0], ["La", "4e", 0, 0, 0.1834], ["Ni", "4e", 0, 0, 0.4274], ["O", "4d", 0, 0.5, 0.25], ["O", "8g", 0, 0.5, 0.0829]], "relaxed_in": "r²SCAN+U (U = 2.4 eV on Ni)", "starting_structure": "a measured one from the Crystallography Open Database"}, "ground_state": {"method": "r²SCAN+U", "program": "dft", "energy_above_hull_meV_per_atom": 91, "band_gap_eV": 1.58, "magnetic_order": "antiferromagnetic"}, "notes_on_the_results": {"notes": ["With 2% less and more volume (steps of 0.02 in ln V), and the shape and atoms relaxed, in the same magnetic order, the pressure changes by +2.89 and −2.65 GPa, which is a bulk modulus of 138 GPa. Each 1% of volume changes a by 0.28% and c by 0.45%.", "The r²SCAN+U gap changes by −32 meV when squeezed and by +29 meV when stretched, so dE/d ln V is 1.54 eV and dE/dP is −11.1 meV per GPa.", "The least direct gap changes by −30 meV when squeezed and by +27 meV when stretched, so its dE/d ln V is 1.43 eV and its dE/dP is −10.3 meV per GPa.", "The integral of the spin density's size, which is 0.30 μB per atom, changes by −0.37% when squeezed and by +0.38% when stretched, so d ln m/d ln V is 0.19.", "The remaining notes are on the crystal's structure and ground state.", "The lowest calculated mixture of competing phases rests on the fitted energy of Ni, with which that metal's compounds are usually off by 0.1 eV for each of its atoms, and seldom by over 0.3. Alloys and other metal-rich compounds of Ni are left out in r²SCAN+U, and one of them might lower the mixture."]}, "run_times": {"this_property": ["r²SCAN+U relaxation in a fixed cell, 6 runs (22 atoms, 160 k-points, spin-polarised): from 61 s (1 step) to 7.0 min (3 steps) on 16 vCPUs (Intel Xeon), summing to 24 min.", "r²SCAN+U single point with band energies, 3 runs (22 atoms, 160 k-points, bands at 52 k-points, spin-polarised): 36 to 45 s each on 16 vCPUs (Intel Xeon), summing to 2.0 min.", "Together these used 6.8 vCPU-hours."]}}